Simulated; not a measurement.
{"formula": "CdIn4As4S", "space_group": "R3m", "property": "point defect", "of": {"defect": "S on As's site", "site": ["As", "3a", 0, 0, 0.9504]}, "method": {"name": "r²SCAN+rVV10 supercell at one k-point, searched from several starting structures in PBEsol, corrected for its size, and set against HSE06's band edges", "program": "VASP 6.6.1, with our DFT code for the band edges and the permittivity, and pydefect 0.10.1 for the correction", "known_error": "This sort of defect wasn't checked systematically, but donors' levels deeper than 0.1 eV were 0.4 eV from measured ones on average, and anion vacancies' 0.6 eV; formation energies were 0.5 eV off for Schottky and Frenkel pairs, nearly all in halides, and a like calculation of neutral oxygen vacancies was 0.8 eV off."}, "caution": "Some of these results are doubtful; see the notes after them.", "structure": {"cell": {"a": 4.275, "c": 52.262}, "sites": [["Cd", "3a", 0, 0, 0], ["In", "3a", 0, 0, 0.1996], ["In", "3a", 0, 0, 0.3983], ["In", "3a", 0, 0, 0.6003], ["In", "3a", 0, 0, 0.7988], ["As", "3a", 0, 0, 0.1489], ["As", "3a", 0, 0, 0.5496], ["As", "3a", 0, 0, 0.7481], ["As", "3a", 0, 0, 0.9504], ["S", "3a", 0, 0, 0.3504]], "relaxed_in": "r²SCAN+rVV10", "starting_structure": "a calculated one from the Materials Project"}, "values": {"host_band_gap_eV": 0.47, "stable_charges": [1, 0], "transition_levels": [{"charges": "+1/0", "above_valence_band_eV": 0.47, "below_conduction_band_eV": 0.0, "kind": "shallow donor"}], "formation_energy_with_fermi_level_at_valence_band_top_eV": {"+1": -0.57, "0": -0.11}, "formation_energy_with_fermi_level_in_mid_gap_eV": -0.34, "growth_for_these_energies": {"favours_the_defect": "most", "chemical_potentials_from_elements_at_0_K_eV": {"S": -1.34, "As": -0.65}, "in_equilibrium_with": ["the phases into which the crystal would decompose, in its place", "solid InAs from the Materials Project", "solid InS from the Materials Project"]}, "opposite_growth": {"chemical_potentials_from_elements_at_0_K_eV": {"S": -1.38, "As": -0.1}, "in_equilibrium_with": ["the phases into which the crystal would decompose, in its place", "solid CdS from the Materials Project", "solid CdAs from the Materials Project"], "adds_to_formation_energy_eV": 0.59}}, "ground_state": {"method": "r²SCAN+rVV10", "program": "our DFT code", "energy_above_hull_meV_per_atom": 13, "magnetic_order": "none"}, "notes_on_the_results": {"notes": ["Its formation energy is below zero at every Fermi level, so either the crystal takes up this defect in bulk, or a competing phase that would limit it isn't listed.", "Charges from +1 to −1 were calculated, in a supercell of 70 atoms whose images lie 11.3 Å apart. There, at one mean-value k-point, away from Γ, VASP relaxed twelve defect structures with PBEsol, and then, with r²SCAN+rVV10, the best at each charge that the defect held. A relaxation stops, often at its first step in the second functional, once it is predicted to gain under 4 meV more in the first or 8 meV in the second, and that gain is counted. One that runs out of steps may have up to 50 meV left. The size correction (after Kumagai and Oba) uses a static permittivity of 12.6 to 12.9 by axis, from our DFT code's perturbation theory with r²SCAN. That functional gives this crystal a direct gap of only 0.19 eV, so the permittivity is a rough one, from a coarse k-mesh that avoids the points of high symmetry. Of three sites it is on the one that is lowest at a charge of +1, by 0.34 and 0.48 eV in PBEsol. Its other charges were started only there, and on another site its levels may differ. Of the four sites that As has, only three were calculated.", "Aligned by the mean electrostatic potential, HSE06's valence-band top lies 0.14 eV below r²SCAN+rVV10's, and its conduction-band bottom 0.17 eV above r²SCAN+rVV10's, whose gap is 0.16 eV with the supercell's settings. Unless it is said below, a deep level stays put while those edges move, so its depth changes by that edge's shift.", "The level (+1/0) is shallow: no deeper state of its electron was found by a search that began in PBEsol, and a hydrogen-like model with a calculated band mass of 0.059 free-electron masses binds it by under 0.01 eV.", "At a charge of +1, it has 1 Cd at 2.60 Å and 3 In at 2.64 Å, where As had 1 Cd at 2.59 Å and 3 In at 2.62 Å.", "These energies put the crystal 13 meV per atom above its competing phases of other formulas, which is within the functional's error, so it is taken as level with them, which narrows the chemical potentials' range or fixes them.", "At a charge of −1 the extra electrons spread widely from each of the search's usual starting structures that settled in PBEsol, whose conduction band lies too low. So four distorted starting structures were relaxed again at a k-point where that band lies 0.28 eV higher. None gave a settled structure with those electrons localised in the gap. A DX centre isn't ruled out.", "With so narrow a gap in r²SCAN the bands are far from parabolic, so the band mass is rough, and so is a shallow level's depth. Only the nearest neighbours are listed, so longer bonds may be left out.", "The remaining notes are on the crystal's structure and ground state.", "In r²SCAN+rVV10, a gap as narrow as this crystal's is often half the real one, or less."]}, "run_times": {"this_property": ["Our DFT code, r²SCAN single point, 2 runs (10 atoms): 8 s (49 k-points) and 16 s (169 k-points) on 4 vCPUs (AMD EPYC).", "Our DFT code, r²SCAN single point with band energies, 4 runs (10 atoms, 100 k-points): from 12 s (bands at 8 k-points) to 32 s (bands at 55 k-points) on 4 vCPUs, summing to 70 s.", "Our DFT code, HSE06 single point (10 atoms, 64 k-points): 59 s on 16 vCPUs (AMD EPYC).", "Our DFT code, HSE06 single point with band energies (10 atoms, 64 k-points, bands at 3 k-points): 1.8 min on 16 vCPUs (AMD EPYC).", "Our DFT code, r²SCAN DFPT permittivity and Born charges with their ground state (10 atoms, 25 k-points): 3.0 min on 4 vCPUs (AMD EPYC 9R45).", "Our DFT code, r²SCAN DFPT Γ-point phonons with their ground state (10 atoms, 25 k-points): 42 min on 4 vCPUs (Intel Xeon 6975P-C).", "pydefect, finite-size charge corrections, 11 runs: 2 to 3 s each on 4 vCPUs (AMD EPYC), summing to 23 s.", "Its runs, timed or not, include those on the perfect crystal, and any on an element, but not those behind its hull of competing phases."]}}